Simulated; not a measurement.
{"material": "P2₁/m MoTe₂(001) on C2/m TaSb₂(10-1)", "family": "joints between two conductors", "design": {"substrate": "TaSb2", "film": "MoTe2 P2_1/m", "fit": 1}, "method": "One abrupt interface between two stoichiometric slabs in vacuum, at 0 K, with the film strained to the substrate. Indices are on the axes of each space group's standard setting. Each crystal was relaxed beforehand in r²SCAN+rVV10 in VASP. The learned potential PET-MAD ranked its faces and endings, and with D3 chose the arrangement, and but for magnetic metals and some other magnets set the film's thinning and inner displacements and each slab's far face, which DFT holds as they are. r²SCAN+rVV10 in our DFT code (PAW, 480 eV, dipole correction) relaxed up to 6 Å on each side of the interface, and the same atoms of each slab alone, for up to three pairs of endings. The values are those of the pair with the highest work of separation less the cost of its two cuts, which is the potential's less what the bare slabs gain in DFT.", "check_against_measurements": {"summary": "The works were compared with published values for 30 pairs. The 6 pairs of solid elements, whose values rest on estimated surface energies, were 0.27 J/m² off (root mean square), but the 24 of a metal on a carbide, nitride or boride, mostly measured as liquid drops and then raised by 28% (the median by which the solid metals' calculated surface energies exceed their liquids' measured surface tensions), were 1.3 J/m² too high on average, and their differences hardly beat predicting none (1.15 against 1.26 J/m²). The work functions of 41 faces, nearly all of elements, were 0.31 eV off, and 0.11 eV too low on average. Works between other compounds, and the distance, are unchecked. About a fifth of the library was added after this comparison: most of its magnets, ordered alloys and semimetals, every crystal of over 24 atoms, and those with Pr, Nd or a noble gas.", "properties": {"work of separation": {"bar": "missed, with an error in a change of 1.18 J/m², against a bar of 0.45 and 1.44 for predicting no change", "least_change_taken_as_resolved": "1.45 J/m²"}, "contact potential": {"bar": "missed, with an error in a change of 0.41 eV, against a bar of 0.30 and 0.82 for predicting no change", "least_change_taken_as_resolved": "0.45 eV"}}}, "warnings": ["Nothing tests how far the two crystals would react in time, or whether this interface could be grown. Other faces, endings or oxygen contents can give very different values."], "caution": "Some of these results are doubtful; see the notes after them.", "substrate": {"formula": "TaSb2", "space_group": "C2/m", "lattice_lengths_A": [10.245, 3.672, 8.328], "face": "(10-1)", "cells_in_the_ending": 1, "outer_planes_before_relaxing": "Sb, Sb at 0.7 Å, Ta at 1.3 Å, Ta at 1.9 Å", "on_the_relaxed_bare_face": "each element's outermost atom lies at a depth of 0.0 Å for Sb and 1.3 Å for Ta", "bare_work_function_eV": 4.9}, "film": {"formula": "MoTe2", "space_group": "P2_1/m", "lattice_lengths_A": [6.331, 3.497, 14.167], "face": "(001)", "cells_in_the_ending": 1, "outer_planes_before_relaxing": "Te, Te at 0.6 Å, Mo₂ at 2.1 Å", "on_the_relaxed_bare_face": "each element's outermost atom lies at a depth of 0.0 Å for Te and 1.9 Å for Mo", "note": "The lattice lengths are the unstrained crystal's, and the bare levels the strained film's.", "bare_work_function_eV": 4.76}, "fit": "6 cells of MoTe₂(001) on 4 of TaSb₂(10-1), with [1-10] along [010], in 137.6 Å² and 144 atoms; the film is strained by +3.8% and −0.2% in the plane and −2.9% along its normal", "values": {"work_of_separation_J_per_m2": 0.31, "shortest_distance_across_A": 3.28, "contact_potential_eV": -0.14}, "standard_errors": {"contact_potential_eV": 0.01, "shortest_distance_across_A": 0.01}, "definitions": {"work_of_separation_J_per_m2": "The energy to part the interface into two relaxed slabs, with the film still strained.", "shortest_distance_across_A": "The shortest distance between an atom of the substrate and one of the film.", "contact_potential_eV": "The film's work function less the substrate's, on the bare faces that join.", "standard_errors": "Rough allowances for tied endings, a field in a slab, charge in r²SCAN's bands or a semimetal's gap on the k-mesh. They aren't statistical, and leave out the method's own error."}, "search": ["the learned potential PET-MAD, with D3's dispersion, relaxed 32 placings of 2 pairs of endings, and has a work of separation of 0.48 J/m² for this one", "TaSb₂ ends, before relaxing and in one cell of its face, in Sb, Sb at 0.7 Å, Ta at 1.3 Å, Ta at 1.9 Å", "MoTe₂ ends, before relaxing and in one cell of its face, in Te, Te at 0.6 Å, Mo₂ at 2.1 Å"], "other_endings": ["in the same DFT with MoTe₂ ending in another arrangement of the same planes, which ranks 0.01 J/m² behind: contact potential −0.15 eV and work of separation 0.31 J/m², with a bare work function of 4.74 eV for MoTe₂ and Te–Sb nearest across (its joined cell's furthest atom, of Te, moved 0.42 Å)", "another pair of endings ties with the first, in this ranking or in the potential's alone, so its values could have come first"], "bonding": "shortest distance across 3.28 Å (Te–Sb, the film's atom first); contacts within 1.17 times their covalent radii and 0.7 Å of both atoms' shortest: none", "structure": {"cell_A": [[-7.344, 0.0, 0.0], [-3.672, -18.74, 0.0], [0.0, 0.0, 38.4]], "symbols": "Sb Sb Ta Ta Sb Sb Sb Sb Ta Ta Sb Sb Sb Sb Ta Ta Sb Sb Sb Sb Ta Ta Sb Sb Sb Sb Ta Ta Sb Sb Sb Sb Ta Ta Sb Sb Sb Sb Ta Ta Sb Sb Sb Sb Ta Ta Sb Sb Sb Sb Ta Ta Sb Sb Sb Sb Ta Ta Sb Sb Sb Sb Ta Ta Sb Sb Sb Sb Ta Ta Sb Sb Te Te Mo Mo Te Te Te Te Mo Mo Te Te Te Te Mo Mo Te Te Te Te Mo Mo Te Te Te Te Mo Mo Te Te Te Te Mo Mo Te Te Te Te Mo Mo Te Te Te Te Mo Mo Te Te Te Te Mo Mo Te Te Te Te Mo Mo Te Te Te Te Mo Mo Te Te Te Te Mo Mo Te Te", "substrate_atoms": 72, "positions_from_the_learned_potential_A": [[-5.51, -6.87, 7.15], [-5.51, -3.08, 7.65], [-7.35, -5.03, 8.58], [-3.67, -7.98, 9.13], [-5.5, -0.84, 9.43], [-5.51, -6.23, 10.45], [-3.67, -3.56, 11.01], [-3.67, -9.06, 11.75], [-5.51, -1.77, 12.34], [-5.51, -4.79, 12.99], [-3.67, -6.89, 13.53], [-7.34, -3.0, 14.27], [-5.51, -0.34, 14.81], [-5.51, -5.72, 15.83], [-7.32, -7.92, 16.12], [-3.66, -1.52, 16.7], [-5.49, -3.48, 17.62], [-5.52, -8.94, 18.07], [-1.84, -6.87, 7.15], [-1.83, -3.08, 7.65], [-3.67, -5.03, 8.58], [-7.34, -7.98, 9.13], [-1.83, -0.84, 9.43], [-1.84, -6.23, 10.45], [-7.34, -3.56, 11.01], [-7.34, -9.06, 11.75], [-1.84, -1.77, 12.34], [-1.84, -4.79, 13.0], [-7.35, -6.89, 13.53], [-3.67, -2.99, 14.28], [-1.82, -0.36, 14.81], [-1.84, -5.71, 15.89], [-3.7, -7.92, 16.13], [-7.32, -1.57, 16.7], [-1.84, -3.45, 17.74], [-1.84, -8.96, 17.93], [-5.51, -16.24, 7.15], [-5.51, -12.45, 7.65], [-7.35, -14.4, 8.58], [-3.67, -17.35, 9.13], [-5.5, -10.21, 9.43], [-5.51, -15.6, 10.45], [-3.67, -12.93, 11.01], [-3.67, -18.43, 11.75], [-5.51, -11.14, 12.34], [-5.51, -14.15, 13.01], [-3.66, -16.26, 13.52], [-7.35, -12.34, 14.31], [-5.5, -9.75, 14.89], [-5.51, -15.13, 15.82], [-7.33, -17.35, 16.12], [-3.69, -10.93, 16.92], [-5.57, -12.91, 17.57], [-5.47, -18.49, 18.01], [-9.18, -16.24, 7.15], [-9.18, -12.45, 7.65], [-3.67, -14.4, 8.58], [-7.34, -17.35, 9.13], [-9.18, -10.21, 9.43], [-9.18, -15.6, 10.45], [-7.34, -12.93, 11.01], [-7.34, -18.43, 11.75], [-9.18, -11.14, 12.34], [-9.18, -14.15, 13.01], [-7.34, -16.26, 13.52], [-3.67, -12.34, 14.33], [-9.2, -9.74, 14.88], [-9.17, -15.13, 15.84], [-3.68, -17.33, 16.12], [-7.35, -10.91, 16.83], [-9.14, -12.93, 17.67], [-9.2, -18.41, 18.01], [-2.19, -3.75, 31.25], [-7.72, -6.87, 30.67], [-2.56, -5.64, 29.33], [-5.47, -6.08, 29.13], [-7.64, -4.86, 27.83], [-4.0, -4.84, 27.21], [-1.45, -6.25, 24.55], [-3.38, -3.12, 23.81], [-1.19, -4.39, 22.56], [-7.23, -6.87, 22.43], [-3.4, -5.15, 20.98], [-7.07, -5.13, 20.39], [-4.02, -6.88, 31.25], [-2.22, -9.99, 30.67], [-4.39, -8.77, 29.33], [-7.3, -9.21, 29.13], [-2.13, -7.99, 27.83], [-5.84, -7.96, 27.21], [-3.56, -9.41, 24.24], [-5.09, -6.25, 24.0], [-2.86, -7.3, 22.57], [-2.15, -10.42, 22.24], [-5.14, -8.26, 21.22], [-8.7, -8.35, 20.71], [-5.86, -10.0, 31.25], [-4.05, -13.11, 30.67], [-6.23, -11.89, 29.33], [-9.14, -12.33, 29.13], [-3.97, -11.11, 27.83], [-7.68, -11.09, 27.21], [-5.25, -12.55, 24.37], [-7.22, -9.44, 23.69], [-5.1, -10.81, 22.37], [-3.79, -13.28, 22.2], [-7.26, -11.51, 20.83], [-3.58, -11.41, 20.21], [-7.7, -13.12, 31.25], [-5.89, -16.24, 30.67], [-8.06, -15.01, 29.33], [-3.63, -15.45, 29.13], [-5.8, -14.23, 27.83], [-9.51, -14.21, 27.21], [-7.07, -15.56, 24.48], [-8.94, -12.56, 23.78], [-6.73, -13.76, 22.45], [-5.65, -16.48, 22.4], [-8.98, -14.57, 20.96], [-5.25, -14.66, 20.39], [-9.53, -16.25, 31.25], [-4.05, -0.62, 30.67], [-9.9, -18.14, 29.33], [-5.47, -18.58, 29.13], [-7.64, -17.36, 27.83], [-4.0, -17.33, 27.21], [-8.84, -18.72, 24.59], [-3.41, -15.58, 23.83], [-8.57, -16.84, 22.63], [-3.63, -0.64, 22.48], [-10.79, -17.69, 21.13], [-7.15, -17.63, 20.5], [-0.35, -0.63, 31.25], [-5.89, -3.74, 30.67], [-0.72, -2.52, 29.33], [-3.63, -2.96, 29.13], [-5.8, -1.74, 27.83], [-2.17, -1.72, 27.21], [-7.04, -3.15, 24.51], [-5.12, -18.71, 23.98], [-6.62, -1.22, 22.68], [-5.66, -4.1, 22.42], [-1.54, -1.99, 21.15], [-5.11, -2.07, 20.68]], "relaxed_positions_A": [[-5.51, -6.87, 7.15], [-5.51, -3.08, 7.65], [-7.35, -5.03, 8.58], [-3.67, -7.98, 9.13], [-5.5, -0.84, 9.43], [-5.51, -6.23, 10.45], [-3.67, -3.56, 11.01], [-3.67, -9.06, 11.75], [-5.51, -1.77, 12.34], [-5.51, -4.78, 13.0], [-3.68, -6.88, 13.55], [-7.34, -2.95, 14.27], [-5.5, -0.29, 14.87], [-5.51, -5.67, 15.86], [-7.34, -7.86, 16.2], [-3.66, -1.47, 16.76], [-5.49, -3.42, 17.64], [-5.54, -9.0, 18.13], [-1.84, -6.87, 7.15], [-1.83, -3.08, 7.65], [-3.67, -5.03, 8.58], [-7.34, -7.98, 9.13], [-1.83, -0.84, 9.43], [-1.84, -6.23, 10.45], [-7.34, -3.56, 11.01], [-7.34, -9.06, 11.75], [-1.84, -1.77, 12.34], [-1.84, -4.78, 13.0], [-7.35, -6.88, 13.55], [-3.67, -2.94, 14.27], [-1.83, -0.29, 14.87], [-1.85, -5.66, 15.89], [-3.7, -7.87, 16.19], [-7.33, -1.48, 16.75], [-1.83, -3.4, 17.71], [-1.87, -9.0, 18.03], [-5.51, -16.24, 7.15], [-5.51, -12.45, 7.65], [-7.35, -14.4, 8.58], [-3.67, -17.35, 9.13], [-5.5, -10.21, 9.43], [-5.51, -15.6, 10.45], [-3.67, -12.93, 11.01], [-3.67, -18.43, 11.75], [-5.51, -11.14, 12.34], [-5.51, -14.15, 13.0], [-3.67, -16.25, 13.54], [-7.35, -12.31, 14.28], [-5.52, -9.67, 14.89], [-5.51, -15.04, 15.86], [-7.33, -17.24, 16.2], [-3.68, -10.87, 16.78], [-5.54, -12.78, 17.64], [-5.47, -18.39, 18.08], [-9.18, -16.24, 7.15], [-9.18, -12.45, 7.65], [-3.67, -14.4, 8.58], [-7.34, -17.35, 9.13], [-9.18, -10.21, 9.43], [-9.18, -15.6, 10.45], [-7.34, -12.93, 11.01], [-7.34, -18.43, 11.75], [-9.18, -11.14, 12.34], [-9.18, -14.15, 13.0], [-7.34, -16.25, 13.54], [-3.67, -12.31, 14.28], [-9.19, -9.66, 14.88], [-9.17, -15.03, 15.86], [-3.66, -17.23, 16.19], [-7.36, -10.85, 16.78], [-9.17, -12.82, 17.69], [-9.17, -18.37, 18.09], [-2.75, -3.34, 31.77], [-8.29, -6.45, 31.19], [-3.12, -5.23, 29.85], [-6.03, -5.67, 29.65], [-8.2, -4.45, 28.36], [-4.57, -4.42, 27.73], [-1.4, -6.06, 25.12], [-3.29, -3.02, 24.43], [-1.08, -4.21, 23.13], [-7.26, -6.77, 22.99], [-3.34, -5.04, 21.59], [-6.98, -5.04, 20.97], [-4.59, -6.46, 31.77], [-2.78, -9.57, 31.19], [-4.96, -8.35, 29.85], [-7.87, -8.79, 29.65], [-2.7, -7.57, 28.36], [-6.4, -7.55, 27.73], [-3.52, -9.28, 24.88], [-5.04, -6.11, 24.46], [-2.78, -7.22, 23.18], [-2.15, -10.27, 22.84], [-5.1, -8.16, 21.76], [-8.72, -8.22, 21.17], [-6.42, -9.58, 31.77], [-4.61, -12.7, 31.19], [-6.79, -11.47, 29.85], [-9.7, -11.91, 29.65], [-4.53, -10.69, 28.36], [-8.24, -10.67, 27.73], [-5.3, -12.45, 24.99], [-7.17, -9.31, 24.24], [-5.01, -10.69, 23.02], [-3.86, -13.28, 22.84], [-7.22, -11.38, 21.48], [-3.55, -11.4, 20.87], [-8.26, -12.71, 31.77], [-6.45, -15.82, 31.19], [-8.63, -14.6, 29.85], [-4.2, -15.04, 29.65], [-6.37, -13.82, 28.36], [-10.08, -13.79, 27.73], [-7.09, -15.5, 25.03], [-8.93, -12.46, 24.34], [-6.72, -13.69, 23.04], [-5.62, -16.34, 22.92], [-8.98, -14.49, 21.51], [-5.26, -14.55, 20.92], [-10.1, -15.83, 31.77], [-4.61, -0.2, 31.19], [-10.46, -17.72, 29.85], [-6.03, -18.16, 29.65], [-8.2, -16.94, 28.36], [-4.57, -16.92, 27.73], [-8.9, -18.62, 25.05], [-3.37, -15.53, 24.4], [-8.52, -16.76, 23.12], [-3.77, -0.73, 22.94], [-10.79, -17.57, 21.6], [-7.08, -17.59, 21.03], [-0.92, -0.21, 31.77], [-6.45, -3.33, 31.19], [-1.28, -2.1, 29.85], [-4.2, -2.54, 29.65], [-6.37, -1.32, 28.36], [-2.73, -1.3, 27.73], [-7.0, -2.98, 25.06], [-5.17, -18.66, 24.4], [-6.64, -1.14, 23.12], [-5.56, -3.81, 22.94], [-1.57, -1.93, 21.58], [-5.18, -1.97, 21.01]], "largest_force_eV_per_A": 0.043}, "notes_on_the_results": {"warnings": ["TaSb₂ has few states at its Fermi level, which its faces, strain or doping can therefore move, and it's calculated without spin–orbit coupling.", "MoTe₂ has few states at its Fermi level, which its faces, strain or doping can therefore move, and it's calculated without spin–orbit coupling."]}, "run_times": ["structure search with the learned potential PET-MAD and D3 (144 atoms): 172 s on 16 vCPUs (AMD EPYC).", "r²SCAN+rVV10 relaxation of a slab in our DFT code, 5 runs (72 to 144 atoms): 193 to 2,288 s each on 16 vCPUs (Intel Xeon).", "r²SCAN+rVV10 single point of a slab in our DFT code, 2 runs (144 atoms): 481 to 932 s each on 60 vCPUs (Intel Xeon).", "r²SCAN+rVV10 single point of a slab in our DFT code, 3 runs (72 atoms): 305 to 607 s each on 16 vCPUs (Intel Xeon)."]}